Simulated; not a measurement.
{"formula": "LiInS2", "space_group": "Pna2_1", "property": "relaxed structure and ground state", "method": {"name": "revPBE", "program": "dft", "in_general": "The crystal is relaxed with density functional theory in a plane-wave PAW code, using revPBE, a GGA functional, with spin. DFT starts from a learned potential's guess (PET-MAD or PET-OMat) where that lies near the starting structure, and from the starting structure too where the guess goes far. A few collinear magnetic orders are tried wherever a moment survives, and the relaxation keeps the starting symmetry unless such an order lowers it. All this is at 0 K, for perfectly ordered crystals, without zero-point energy, spin–orbit coupling, a Hubbard U or long-range dispersion forces."}, "values": {"volume_Å3_per_atom": 24.28, "density_g_per_cm3": 3.18, "formation_energy_eV_per_atom": -0.921, "band_gap_eV": 2.24, "least_direct_gap_eV": 2.24, "magnetic_order": "none"}, "structure": {"cell": {"a": 7.063, "b": 8.266, "c": 6.655}, "sites": [["Li", "4a", 0.086, 0.1244, 0], ["In", "4a", 0.0797, 0.6258, 0.0016], ["S", "4a", 0.0794, 0.6266, 0.3799], ["S", "4a", 0.0849, 0.1243, 0.3768]], "relaxed_in": "revPBE", "starting_structure": "a measured one from the Crystallography Open Database", "before_relaxation": {"space_group": "Pna2_1", "cell": {"a": 6.887, "b": 8.05, "c": 6.474}, "sites": [["Li", "4a", 0.0912, 0.1121, 0], ["In", "4a", 0.0805, 0.6256, 0.0119], ["S", "4a", 0.0802, 0.6296, 0.3923], ["S", "4a", 0.0842, 0.1263, 0.3862]]}}, "measured": ["Measured at an unlisted temperature: a = 6.887 Å, b = 8.050 Å and c = 6.474 Å (Doklady Akademii Nauk SSSR 280, 398, 1985; COD 1508502). The relaxed volume is 8.2% larger. In the measured cell, the relaxed fractional coordinates put every atom within 0.12 Å of its measured place."], "notes_on_the_results": {"notes": ["Relaxed LiInS₂: space group Pna2_1, 16 atoms in the primitive cell, 24.28 Å³ per atom, 3.18 g/cm³", "Neighbours: Li has 4 S at 2.49 to 2.52 Å [LiS₄ tetrahedron]. In has 4 S (1 at 2.50, 2 at 2.51 and 1 at 2.52 Å) [InS₄ tetrahedron]. S1 has 2 Li at 2.49 and 2.50 Å and 2 In at 2.50 and 2.52 Å. S2 has 2 Li at 2.51 and 2.52 Å and 2 In at 2.51 Å.", "Formation energy: −0.921 eV per atom, from bcc Li (space group Im-3m), tetragonal In (space group I4/mmm) and orthorhombic S₈ (space group Fddd).", "Magnetism: no moments survive from a start with parallel spins.", "Band gap (revPBE): 2.24 eV, direct, at Γ."]}, "run_times": {"this_calculation": ["revPBE single point, 2 runs (16 atoms): 33 s (36 k-points, spin-polarised) and 36 s (96 k-points) on 4 vCPUs (Intel Xeon).", "revPBE relaxation (16 atoms, 36 k-points, 6 steps): 12 s on 4 vCPUs (AMD EPYC).", "revPBE single point with band energies (16 atoms, 36 k-points, bands at 66 k-points): 7 s on 16 vCPUs (AMD EPYC).", "revPBE single point with band energies (16 atoms, 36 k-points, bands at 4 k-points): 20 s on 4 vCPUs (Intel Xeon).", "Together these used 8.6 vCPU-minutes."]}}